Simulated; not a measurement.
{"formula": "Na2Ca2NpO6", "space_group": "C2/m", "property": "orbital make-up of the electronic states", "method": {"name": "r²SCAN+U (U = 1 eV on Np), with Löwdin's projections of the states", "program": "dft", "known_error": "We haven't tested it with a U on an f shell, and without a U another choice of orbitals often changes a share by 10 to 60% of itself, and typically moves a centre by 0.1 eV, or by 0.3 for an early metal's d and 0.7 for a metal's p."}, "notes": ["The DFT code projects the states on free atoms' orbitals, made orthogonal by Löwdin's method, and our own script averages over energy, so counts and shares are approximate.", "A shell's centre is the mean energy of the middle 80% of its filled states, over all its element's atoms, and its marks are the means around their 10% and 90% points. Its count includes its share of the bonds, so a formally empty shell has one too.", "What a shell has below the lowest energy that is counted, as in the 2s bands of N, O and F, is left out, so its count can be short.", "Energies are from the valence-band top, and states are counted down to −12 eV. A shell may have gaps between its marks, so its centre is a mean and needn't be a level. Weight in a distant band can pull a mark far out, and the centre too.", "The U lowers the filled states of the shell that it acts on and raises the empty ones, so these figures depend on its size.", "In reality the 5f states of Np are much changed by spin–orbit coupling and by correlation, which are left out, so their figures are only a rough guide.", "The shares of the highest filled and the lowest empty state are means over any states that are degenerate with them. Those within 0.3 eV can differ, since a flatter band nearby can outweigh that state.", "The rest of the states lies in shells that aren't named, such as most elements' outer s, or in no orbital, as between the atoms. Most metals' empty p shells aren't projected on, so their neighbours' counts and shares take in part of that weight.", "The empty d shell of Ca is projected on for the shares, and not for the counts.", "The d shells of Ca and Np are wide enough to take in part of the neighbours' states, so their weight in the filled states can be too high.", "The remaining notes are on the crystal's structure and ground state.", "The ground state's moments on neptunium are the spins alone, without the orbital moments that spin–orbit coupling brings. The real moments on neptunium, and their order, may be quite different, or they may vanish.", "With spin–orbit coupling a gap in r²SCAN+U is usually too narrow, so it needn't be nearer the real one than the gap without.", "r²SCAN+U can choose the wrong magnetic order, or give one to a crystal that really has none."], "caution": "The crystal's structure or ground state is in some doubt; see the notes after the results.", "values": {"filled_shells": {"Np 6d": {"electrons_per_atom": 1.7, "centre_eV": -2.83, "lower_mark_eV": -3.3, "upper_mark_eV": -2.1}, "Np 5f": {"electrons_per_atom": 3.6, "centre_eV": -1.09, "lower_mark_eV": -2.3, "upper_mark_eV": 0.0}, "O 2p": {"electrons_per_atom": 4.9, "centre_eV": -1.64, "lower_mark_eV": -3.0, "upper_mark_eV": -0.4}}, "shares_within_0.3_eV_of_the_valence_band_top_percent": {"O 2p": 49, "Np 5f": 45, "Ca 3d": 2, "the rest": 4}, "shares_within_0.3_eV_of_the_conduction_band_bottom_percent": {"Np 5f": 85, "O 2p": 11, "Ca 3d": 2, "the rest": 2}, "shares_of_the_highest_filled_state_percent": {"Np 5f": 83, "O 2p": 16, "the rest": 2}, "shares_of_the_lowest_empty_state_percent": {"Np 5f": 85, "O 2p": 7, "Ca 3d": 4, "the rest": 4}, "other_spins_edge_below_the_valence_band_top_eV": 0.06, "other_spins_edge_above_the_conduction_band_bottom_eV": 0.12, "top_and_bottom_have_opposite_spins": false}, "structure": {"cell": {"a": 5.977, "b": 10.051, "c": 5.807, "beta": 109.87}, "sites": [["Na", "4g", 0, 0.1707, 0], ["Ca", "4h", 0, 0.3374, 0.5], ["Np", "2c", 0, 0, 0.5], ["O", "4i", 0.2195, 0, 0.2961], ["O", "8j", 0.2101, 0.1554, 0.7034]], "relaxed_in": "r²SCAN+U (U = 1 eV on Np)", "starting_structure": "a calculated one from the Alexandria database"}, "ground_state": {"method": "r²SCAN+U", "program": "dft", "energy_above_hull_meV_per_atom": 57, "magnetic_order": "ferromagnetic", "kind_of_order_is_decided_in_this_method": false}, "notes_on_the_results": {"notes": ["The remaining notes are on the crystal's structure and ground state.", "The magnetic order is undecided, since the lowest states are too close to rank with confidence.", "The electrons with a U may settle in several states, and this is the lowest that a search found in this cell."]}, "run_times": {"this_property": ["r²SCAN+U single point with density of states, 2 runs (11 atoms, 5×5×5 k-mesh, 1,440-point k-mesh for the density of states, spin-polarised): 76 to 77 s each on 16 vCPUs (Intel Xeon).", "Of these, the runs added for the analysis of the shells (methods run: r²SCAN+U) used 21 vCPU-minutes.", "Of these, the runs added for the analysis of the band edges (methods run: r²SCAN+U) used 20 vCPU-minutes.", "A calculation may also rest on runs that weren't added for it."]}}